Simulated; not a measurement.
{"formula": "Hf2MnCu", "space_group": "Fm-3m", "property": "plasma frequency and Fermi velocity", "method": {"name": "r²SCAN", "program": "The DFT code and BoltzTraP2 26.3.1", "known_error": "In our tests on 28 metals, its plasma frequencies missed the measured ones by 13% in the median and were mostly too high, most of all in the magnets Fe and FeSn, at 1.7 and 2.6 times the measured."}, "notes": ["BoltzTraP2 interpolated the bands from 120 irreducible k-points. The sums over the Fermi surface are at 300 K, without spin–orbit coupling. The plasma frequency is Drude's, unscreened. All electrons are taken to have one mean free path λ, which isn't calculated. Correlations that make electrons heavier are left out."], "structure": {"cell": {"a": 6.356}, "sites": [["Hf", "8c", 0.25, 0.25, 0.25], ["Mn", "4a", 0, 0, 0], ["Cu", "4b", 0.5, 0.5, 0.5]], "relaxed_in": "r²SCAN", "starting_structure": "a calculated one from the Alexandria database"}, "values": {"plasma_frequency_eV": 4.31, "rms_fermi_velocity_1e5_m_per_s": 4.31, "resistivity_times_mean_free_path_1e-16_ohm_m2": 11.5}, "ground_state": {"method": "r²SCAN", "program": "dft", "energy_above_hull_meV_per_atom": 128, "magnetic_order": "none"}, "notes_on_the_results": {"notes": ["On their own k-mesh, these sums have 0.62 states per eV and atom at the Fermi level."]}, "run_times": {"this_property": ["r²SCAN single point with band energies, 3 runs (4 atoms, 9×9×9 k-mesh): from 8 s (bands at 56 k-points) to 15 s (bands at 320 k-points) on 4 vCPUs (Intel Xeon), summing to 32 s.", "BoltzTraP2, band interpolation and Boltzmann transport, 2 runs (4 atoms, 3 bands): 3 s (56 irreducible k-points) and 4 s (120 irreducible k-points) on 4 vCPUs (AMD EPYC).", "Together these used 2.6 vCPU-minutes."]}}